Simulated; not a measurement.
{"formula": "NbFe2Pt3", "space_group": "P4/mmm", "property": "plasma frequency and Fermi velocity", "method": {"name": "r²SCAN", "program": "The DFT code and BoltzTraP2 26.3.1", "known_error": "In our tests on 28 metals, its plasma frequencies missed the measured ones by 13% in the median and were mostly too high, most of all in the magnets Fe and FeSn, at 1.7 and 2.6 times the measured."}, "notes": ["BoltzTraP2 interpolated the bands from 546 irreducible k-points. The sums over the Fermi surface are at 300 K, without spin–orbit coupling. The plasma frequency is Drude's, unscreened. All electrons are taken to have one mean free path λ, which isn't calculated. Correlations that make electrons heavier are left out.", "These are the figures of the magnetic order that is given, and can change much with that order.", "The remaining notes are on the crystal's structure and ground state.", "r²SCAN puts the magnetic metals Cr, Fe and Co too low in energy beside many of their compounds, so one that has been made can seem unstable, most of all where that element is among its competing phases.", "r²SCAN can give a metal moments that are too large, or that the real one lacks, and can choose the wrong order."], "structure": {"cell": {"a": 2.774, "c": 11.44}, "sites": [["Nb", "1a", 0, 0, 0], ["Fe", "2g", 0, 0, 0.3406], ["Pt", "1d", 0.5, 0.5, 0.5], ["Pt", "2h", 0.5, 0.5, 0.1778]], "relaxed_in": "r²SCAN", "starting_structure": "a calculated one from the Alexandria database"}, "values": {"plasma_frequency_eV": 4.92, "rms_fermi_velocity_1e5_m_per_s": 5.39, "resistivity_times_mean_free_path_1e-16_ohm_m2": 11.5, "lowest_plasma_frequency_eV": 2.33, "highest_plasma_frequency_eV": 5.8, "resistivity_times_mean_free_path_along_best_axis_1e-16_ohm_m2": 8.22, "resistivity_times_mean_free_path_along_worst_axis_1e-16_ohm_m2": 55.7}, "ground_state": {"method": "r²SCAN", "program": "dft", "energy_above_hull_meV_per_atom": 50, "magnetic_order": "antiferromagnetic"}, "notes_on_the_results": {"notes": ["The plasma frequency is 5.80 eV in the ab plane and 2.33 along c, with a root mean square of 4.92. On their own k-mesh, these sums have 0.47 states per eV and atom at the Fermi level.", "The resistivity times λ is 8.22 × 10⁻¹⁶ Ω m² in the ab plane and 55.7 along c, with a harmonic mean of 11.5."]}, "run_times": {"this_property": ["r²SCAN single point with band energies (6 atoms, 972 k-points, bands at 98 k-points, spin-polarised): 52 s on 4 vCPUs (Intel Xeon).", "r²SCAN single point with band energies, 4 runs (6 atoms, 972 k-points, spin-polarised): from 14 s (bands at 225 k-points) to 24 s (bands at 320 k-points) on 16 vCPUs, summing to 72 s.", "BoltzTraP2, band interpolation and Boltzmann transport, 3 runs (6 atoms, 16 bands): from 11 s (98 irreducible k-points) to 19 s (546 irreducible k-points) on 4 vCPUs (AMD EPYC), summing to 44 s.", "Together these used 26 vCPU-minutes."]}}